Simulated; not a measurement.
{"material": "amorphous SiO₂/largely crystalline HfO₂ with an oxide layer of 50% Ce and 50% Zr", "family": "dipole layers between amorphous silica and largely crystalline hafnia", "design": {"dopant": "Ce", "codopant": "Zr", "share": 50}, "added_cations_1e14_per_cm2": {"Ce": 3.63, "Zr": 3.63}, "method": "Learned potentials made this structure. NEP89 quenched the two films, and PET-MAD relaxed them, and then, with every mass set to 25 u, melted the middle of the stack at 5000 K, held it at 3200 K for 4.5 ps, cooled it to 1400 K in 9 ps and then to 100 K, and relaxed it. r²SCAN at 500 eV (PAW, Γ point, dipole correction) then relaxed it for up to 12 steps, towards 0.12 eV/Å. Atoms tagged 0 stayed where the potentials put them, and those tagged 2 moved as one body. The undoped stacks' and crystalline oxides' values were calculated beforehand in the DFT code, with the same PAW files. A threshold shift is the vacuum step of a blank, which is the same stack with a layer of HfO₂, less this stack's.", "check_against_measurements": "This method missed its check: for six elements, differences between mean shifts were 0.32 V off, where 0.25 was allowed and predicting no change gives 0.44. That supports a large change's direction, and not its size. The other quantities are unchecked. No measured shift was compared for Ce. No measured shift was compared for Zr.", "limits": "There is no silicon channel, gate metal or fixed charge, and the layer was put at the interface by hand. The potentials have no explicit long-range electrostatics. PET-MAD's energies favour large dipoles more than r²SCAN's do, so it probably exaggerates differences between layers. The slab's free faces can set its gap. The melt's height is fixed by an assumed volume for each oxide, which the added thickness mostly repeats.", "note": "This is one small glass. Its step scatters from glass to glass by 0.6 to 1.2 V, depending on the layer, so only the mean of many is a prediction. A state's shares are as the DFT code divides it among the atoms, and another division would give other shares.", "zero_of_the_shifts": "The blank only adds HfO₂ to HfO₂, which should shift nothing, yet its vacuum step lies 0.26 ± 0.05 V from that of the stack with no layer, for an unknown cause. So the zero of these shifts is unsure by about that much, and those from the blank were mostly more negative than the measured ones.", "threshold_shift_of_all_cells_V": {"mean": -0.404, "standard_error": 0.06, "cells": 124, "mean_from_the_stack_with_no_layer": -0.144}, "r2SCAN": {"vacuum_step_hafnia_less_silica_eV": -1.081, "slab_gap_eV": 1.213, "highest_filled_state_shares": {"Si": 0.0, "O": 0.94, "Hf": 0.04, "Ce": 0.01, "Zr": 0.02}, "lowest_empty_state_shares": {"Si": 0.0, "O": 0.04, "Hf": 0.0, "Ce": 0.96, "Zr": 0.0}, "threshold_shift_V": -0.752, "largest_force_left_eV_per_angstrom": 0.103, "dopants": {"Ce": {"effective_coordination_number": 5.16, "oxygen_bond_angstrom": 2.248, "share_of_its_oxygens_on_Si": 0.4, "share_of_its_oxygens_on_Hf": 0.65}, "Zr": {"effective_coordination_number": 4.89, "oxygen_bond_angstrom": 2.052, "share_of_its_oxygens_on_Si": 0.65, "share_of_its_oxygens_on_Hf": 0.29}}, "Si_O_Si_bridges": 40, "oxygens_on_one_Si": 16, "O_O_bonds": 0}, "structure_from_the_learned_potentials": {"cell_angstrom": [10.5, 10.5, 30.0], "elements": "Si O O O O Si O Si O O O O O O O O Si O O O O Si Si O Si Si Si Si O O O O O O O O O Si O O O Si Si O O O Si O Si Si Si Si O O Si O O O O O O O Si Si O O Si Si O Si O O Hf O O O Hf O O Hf O Hf Hf Hf O O O Hf Hf Hf O O O O O O O O O O O Hf O Hf Hf O O O Hf Hf O Hf O Hf O O O O O Hf Hf O O O O O Hf O O O O Hf Hf O Hf O O O O O O O Hf Hf O O O Ce O O Zr O Zr O Zr O O O O Ce Ce Ce O O Zr O O O", "tags": "111110011001101000000000011101110111111111001001100110110110101100000001212111111121211212121212122122221121111111212222212221112212211122221222111111111111111111111111", "positions_angstrom": [[1.594, 6.974, 14.172], [6.235, 6.314, 17.576], [7.964, 3.218, 16.642], [3.686, 6.983, 11.656], [4.082, 0.052, 10.7], [8.188, 0.898, 7.132], [1.486, 5.811, 5.483], [2.68, 0.356, 11.449], [8.877, 6.291, 17.436], [5.612, 6.841, 7.479], [10.018, 4.666, 8.742], [8.109, 3.123, 10.208], [0.968, 3.127, 13.439], [2.063, 1.444, 8.103], [8.653, 8.975, 10.711], [3.98, 1.221, 6.154], [5.26, 0.381, 6.725], [0.76, 6.857, 7.798], [5.217, 0.581, 8.325], [10.128, 4.132, 6.236], [8.543, 2.496, 7.458], [6.962, 6.324, 8.278], [1.515, 7.2, 6.392], [6.756, 0.891, 6.32], [4.861, 9.972, 9.434], [2.432, 6.002, 11.461], [9.641, 2.734, 10.752], [10.244, 2.061, 13.549], [9.312, 0.175, 6.157], [5.768, 3.552, 11.491], [7.502, 4.961, 12.159], [2.746, 4.493, 11.958], [3.102, 7.544, 6.606], [1.315, 6.545, 12.582], [8.15, 9.885, 13.109], [4.578, 3.604, 16.213], [6.253, 9.431, 10.017], [3.52, 2.561, 15.57], [1.555, 10.418, 10.338], [10.406, 1.818, 9.601], [6.645, 5.389, 9.614], [7.724, 2.675, 15.134], [1.259, 4.335, 6.196], [4.125, 8.691, 8.74], [1.671, 5.871, 10.019], [7.865, 5.227, 7.412], [2.407, 1.551, 6.472], [9.194, 3.027, 14.406], [2.447, 3.128, 12.729], [0.943, 5.465, 8.619], [9.067, 4.085, 7.491], [7.717, 9.162, 9.42], [10.132, 4.164, 11.38], [0.387, 9.993, 8.022], [8.068, 8.579, 12.182], [9.238, 7.66, 12.908], [1.448, 0.438, 5.776], [9.614, 1.76, 12.081], [4.065, 0.997, 15.609], [7.754, 7.709, 8.711], [2.509, 1.961, 11.628], [8.077, 10.421, 8.477], [7.037, 4.242, 10.692], [6.114, 4.287, 12.944], [0.643, 8.482, 5.839], [5.111, 9.277, 6.4], [0.287, 9.986, 6.399], [4.492, 8.036, 7.284], [2.027, 2.975, 5.739], [0.948, 0.635, 9.023], [1.867, 4.512, 7.699], [4.871, 9.265, 14.574], [8.438, 9.696, 22.979], [6.492, 1.033, 17.66], [4.558, 9.689, 24.465], [2.309, 9.601, 16.736], [10.136, 0.935, 20.343], [0.079, 0.738, 14.365], [8.657, 9.796, 20.819], [2.07, 6.286, 18.987], [3.406, 9.656, 20.89], [4.607, 7.936, 20.43], [0.604, 0.934, 24.076], [2.072, 9.625, 18.734], [7.323, 0.947, 22.696], [8.854, 0.898, 18.757], [0.837, 4.566, 18.481], [5.855, 0.942, 24.089], [7.523, 5.924, 19.13], [3.196, 6.18, 22.985], [8.763, 2.68, 20.798], [1.749, 9.682, 24.503], [7.375, 1.11, 15.063], [4.558, 6.184, 24.466], [3.361, 6.187, 20.844], [1.75, 6.179, 24.504], [5.05, 5.356, 13.391], [7.003, 6.196, 24.517], [1.753, 2.681, 24.502], [0.652, 6.182, 20.511], [4.608, 4.44, 22.501], [0.606, 7.933, 24.08], [4.604, 0.937, 22.504], [0.605, 4.432, 24.079], [7.502, 7.29, 16.227], [3.42, 7.927, 18.844], [4.561, 2.692, 24.458], [0.963, 0.896, 18.651], [7.563, 2.527, 18.778], [9.972, 7.982, 20.297], [3.549, 0.751, 18.764], [4.689, 0.801, 20.402], [8.264, 8.02, 19.077], [10.149, 4.367, 20.384], [9.851, 0.946, 22.492], [6.493, 1.44, 20.086], [9.855, 7.941, 22.496], [4.608, 7.932, 22.507], [9.808, 9.696, 24.45], [5.855, 4.442, 24.091], [8.441, 6.196, 22.985], [3.165, 7.254, 14.495], [7.326, 7.944, 22.699], [7.004, 2.693, 24.511], [7.001, 9.693, 24.508], [6.355, 4.102, 19.333], [4.723, 4.586, 20.376], [3.446, 2.905, 13.969], [2.077, 0.932, 22.688], [9.809, 6.19, 24.458], [3.791, 2.703, 20.734], [8.439, 2.696, 22.98], [3.194, 9.683, 22.986], [8.836, 4.255, 18.814], [7.43, 9.9, 18.945], [0.842, 2.717, 20.456], [9.853, 4.444, 22.495], [2.082, 7.931, 22.695], [7.326, 4.449, 22.7], [2.078, 4.432, 22.69], [1.048, 8.484, 14.406], [9.811, 2.692, 24.452], [5.857, 7.939, 24.094], [3.194, 2.684, 22.981], [6.62, 9.042, 17.114], [8.554, 5.71, 14.965], [0.68, 9.656, 20.444], [9.924, 4.766, 16.64], [0.71, 5.822, 14.887], [5.81, 9.472, 20.004], [4.986, 7.402, 13.264], [6.637, 7.851, 12.258], [2.922, 9.633, 14.878], [0.802, 7.913, 18.669], [5.951, 0.098, 15.991], [2.132, 2.689, 16.405], [5.929, 6.953, 15.081], [2.608, 10.183, 12.898], [3.547, 4.662, 18.778], [9.622, 5.418, 13.133], [4.384, 5.744, 16.431], [2.247, 2.612, 18.637], [8.84, 8.726, 15.804], [8.672, 6.088, 20.835], [9.701, 9.413, 14.277], [5.904, 6.385, 20.352], [2.514, 6.192, 16.956], [6.637, 3.403, 14.171]]}, "structure_after_r2SCAN": {"cell_angstrom": [10.5, 10.5, 30.0], "elements": "Si O O O O Si O Si O O O O O O O O Si O O O O Si Si O Si Si Si Si O O O O O O O O O Si O O O Si Si O O O Si O Si Si Si Si O O Si O O O O O O O Si Si O O Si Si O Si O O Hf O O O Hf O O Hf O Hf Hf Hf O O O Hf Hf Hf O O O O O O O O O O O Hf O Hf Hf O O O Hf Hf O Hf O Hf O O O O O Hf Hf O O O O O Hf O O O O Hf Hf O Hf O O O O O O O Hf Hf O O O Ce O O Zr O Zr O Zr O O O O Ce Ce Ce O O Zr O O O", "tags": "111110011001101000000000011101110111111111001001100110110110101100000001212111111121211212121212122122221121111111212222212221112212211122221222111111111111111111111111", "positions_angstrom": [[1.628, 6.849, 14.13], [6.318, 6.065, 17.393], [7.994, 3.055, 16.502], [3.738, 6.904, 11.593], [4.076, 0.012, 10.706], [8.188, 0.898, 7.132], [1.486, 5.811, 5.483], [2.656, 0.315, 11.407], [8.989, 6.03, 17.318], [5.612, 6.841, 7.479], [10.018, 4.666, 8.742], [8.086, 3.075, 10.162], [0.998, 3.027, 13.36], [2.063, 1.444, 8.103], [8.684, 8.988, 10.687], [3.98, 1.221, 6.154], [5.26, 0.381, 6.725], [0.76, 6.857, 7.798], [5.217, 0.581, 8.325], [10.128, 4.132, 6.236], [8.543, 2.496, 7.458], [6.962, 6.324, 8.278], [1.515, 7.2, 6.392], [6.756, 0.891, 6.32], [4.861, 9.972, 9.434], [2.468, 5.943, 11.427], [9.609, 2.665, 10.698], [10.27, 1.967, 13.458], [9.312, 0.175, 6.157], [5.726, 3.509, 11.412], [7.494, 4.863, 12.122], [2.774, 4.437, 11.922], [3.102, 7.544, 6.606], [1.345, 6.474, 12.533], [8.103, 9.698, 13.14], [4.659, 3.388, 16.078], [6.259, 9.439, 10.017], [3.599, 2.365, 15.42], [1.528, 10.37, 10.315], [10.388, 1.801, 9.543], [6.644, 5.375, 9.601], [7.754, 2.532, 14.995], [1.259, 4.335, 6.196], [4.125, 8.691, 8.74], [1.682, 5.84, 10.007], [7.865, 5.227, 7.412], [2.407, 1.551, 6.472], [9.221, 2.948, 14.29], [2.471, 3.05, 12.641], [0.943, 5.465, 8.619], [9.067, 4.085, 7.491], [7.719, 9.165, 9.416], [10.131, 4.074, 11.328], [0.387, 9.993, 8.022], [8.1, 8.465, 12.116], [9.305, 7.564, 12.803], [1.448, 0.438, 5.776], [9.606, 1.664, 12.005], [4.143, 0.806, 15.428], [7.754, 7.709, 8.711], [2.498, 1.926, 11.504], [8.077, 10.421, 8.477], [7.011, 4.192, 10.642], [6.1, 4.182, 12.886], [0.643, 8.482, 5.839], [5.111, 9.277, 6.4], [0.287, 9.986, 6.399], [4.492, 8.036, 7.284], [2.027, 2.975, 5.739], [0.948, 0.635, 9.023], [1.867, 4.512, 7.699], [4.912, 9.111, 14.336], [8.478, 9.4, 22.769], [6.516, 0.851, 17.448], [4.598, 9.394, 24.256], [2.452, 9.354, 16.616], [10.187, 0.646, 20.136], [0.077, 0.65, 14.291], [8.7, 9.512, 20.596], [2.135, 6.002, 18.798], [3.431, 9.359, 20.653], [4.661, 7.633, 20.226], [0.644, 0.639, 23.866], [2.155, 9.347, 18.617], [7.363, 0.652, 22.486], [8.92, 0.636, 18.532], [0.89, 4.278, 18.291], [5.895, 0.646, 23.88], [7.565, 5.621, 18.962], [3.236, 5.885, 22.775], [8.801, 2.393, 20.586], [1.789, 9.387, 24.294], [7.484, 0.958, 14.915], [4.598, 5.888, 24.257], [3.399, 5.903, 20.643], [1.79, 5.884, 24.294], [5.053, 5.231, 13.422], [7.043, 5.9, 24.308], [1.793, 2.385, 24.293], [0.702, 5.895, 20.304], [4.648, 4.144, 22.292], [0.646, 7.637, 23.871], [4.644, 0.642, 22.294], [0.645, 4.137, 23.87], [7.615, 7.113, 16.145], [3.499, 7.606, 18.625], [4.601, 2.396, 24.249], [1.038, 0.594, 18.483], [7.616, 2.257, 18.602], [10.012, 7.694, 20.08], [3.624, 0.48, 18.572], [4.756, 0.497, 20.203], [8.274, 7.744, 18.871], [10.206, 4.078, 20.2], [9.891, 0.651, 22.282], [6.589, 1.062, 19.876], [9.895, 7.645, 22.287], [4.648, 7.636, 22.297], [9.848, 9.4, 24.24], [5.895, 4.147, 23.882], [8.481, 5.9, 22.775], [3.207, 7.129, 14.417], [7.366, 7.648, 22.49], [7.044, 2.398, 24.302], [7.041, 9.398, 24.299], [6.402, 3.803, 19.165], [4.761, 4.296, 20.182], [3.506, 2.764, 13.835], [2.117, 0.637, 22.478], [9.849, 5.895, 24.248], [3.855, 2.405, 20.518], [8.479, 2.401, 22.771], [3.234, 9.388, 22.777], [8.9, 3.971, 18.628], [7.468, 9.662, 18.768], [0.89, 2.428, 20.265], [9.893, 4.148, 22.286], [2.122, 7.635, 22.485], [7.366, 4.154, 22.491], [2.118, 4.136, 22.48], [1.075, 8.355, 14.366], [9.851, 2.396, 24.242], [5.897, 7.644, 23.884], [3.234, 2.388, 22.772], [6.67, 8.855, 16.924], [8.587, 5.568, 14.861], [0.719, 9.36, 20.274], [10.009, 4.507, 16.513], [0.737, 5.676, 14.796], [5.837, 9.166, 19.786], [5.068, 7.317, 13.165], [6.708, 7.666, 12.097], [2.968, 9.487, 14.756], [0.873, 7.637, 18.484], [6.043, -0.088, 15.791], [2.202, 2.461, 16.235], [6.063, 6.881, 14.949], [2.527, 10.152, 12.849], [3.581, 4.365, 18.607], [9.645, 5.352, 13.035], [4.483, 5.549, 16.188], [2.325, 2.331, 18.465], [8.97, 8.553, 15.77], [8.723, 5.808, 20.631], [9.736, 9.306, 14.233], [5.947, 6.084, 20.158], [2.587, 5.864, 16.759], [6.642, 3.231, 14.051]]}, "run_times": ["melt and quench of 2 cells with the learned potential PET-MAD, 64 runs (168 atoms): 3,961 to 6,236 s each on 4 vCPUs (AMD EPYC, Intel Xeon).", "r²SCAN relaxation, 126 runs (168 atoms): 419 to 7,261 s each on 16 vCPUs (AMD EPYC, Intel Xeon).", "HSE06 single point, 4 runs (168 atoms): 572 to 2,660 s each on 16 vCPUs (AMD EPYC, Intel Xeon).", "r²SCAN relaxation, with no result as it passed its time limit: 21,604 s on 16 vCPUs (AMD EPYC)."]}